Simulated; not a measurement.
{"material": "amorphous Si₄₇B₂₈Al₂₅ oxynitride with 47% N", "family": "silicate glasses and oxynitrides", "design": {"base": "Si", "second": "B", "second_percent": 28, "third": "Al", "third_percent": 25, "fourth": null, "fourth_percent": 0, "nitrogen": 47}, "nominal_atomic_percent": {"Al": 10.4, "B": 11.64, "N": 27.46, "O": 30.96, "Si": 19.54}, "method": "The learned potential PET-MAD-S 1.6 cooled 6 melts of about 101 atoms (starting temperature 3900 to 4400 K) at 110 to 120 K/ps, with its pressure corrected to DFT's, to 45% of their starting temperature, and then to 300 K in a few ps. r²SCAN+rVV10 then relaxed each glass's atoms and volume at 0 K. Springs kept the hot anions from pairing. So fast a quench leaves more disorder than a real glass has, and the composition may really crystallise or unmix. VASP then calculated the cells in r²SCAN+rVV10 at one k-point, without spin. A cell counts as relaxed if no force is over 0.15 eV/Å. A learned potential proposes how the ions follow a strain or a field, and directions in which it slides are pinned. That can leave one cell's modulus a fifth too high. The moduli are Voigt's averages, an upper bound. Neighbours are counted within 1.32 times the cation's usual distance to its three nearest anions, and their means are over the cations. The mean bond length averages each kind of bond's median. The formation energy is from the elements' crystals and molecules, whose runs had their own cutoff and k-meshes, with no correction. The electrons' responses are plain r²SCAN's. The spectrum is of independent electrons on a finer mesh, with the empty bands raised by HSE06's shift. Tauc's line is fitted where α is 30,000 to 200,000 per cm, and no gap is given where it ends well below the cells' lowest transitions. The index is at 633 nm, from ε∞ in a finite field, with that spectrum's dispersion.", "check_against_measurements": {"summary": "Against measurements on dense films and bulk glasses of oxides and oxynitrides, this method's mean error, and its root-mean-square error in a change, were: density 1% low and 5% (45 cases); Young's modulus 18% low and 21% (29 cases); index 1% high and 3% (34 cases); dielectric constant κ 3% low and 37% (76 cases); Tauc gap 13% low and 23% (31 cases, and 1 with no value). Over amorphous materials of all sorts, they were 1% high and 2% for 50 bond lengths, and 1% high and 13% for 53 coordination numbers. No formation energy or thermal conductivity was compared.", "properties": {"density": {"bar": "met", "least_change_taken_as_resolved": "12%"}, "Young's modulus": {"bar": "missed, with an error in a change of 21% (23% among films), against a bar of 11% and 64% for predicting no change", "least_change_taken_as_resolved": "26%"}, "refractive index": {"bar": "missed, with an error in a change of 4.1% among films, against a bar of 3.5% and 19% for predicting no change", "least_change_taken_as_resolved": "7%"}, "dielectric constant κ": {"bar": "missed, with an error in a change of 37% (45% among films), against a bar of 15% and 90% for predicting no change", "least_change_taken_as_resolved": "45%"}, "Tauc gap": {"bar": "missed, with an error in a change of 23%, against a bar of 9% and 39% for predicting no change", "least_change_taken_as_resolved": "26%"}, "mean bond length": {"bar": "missed, with an error in a change of 2.7% among films, against a bar of 2% and 22% for predicting no change", "least_change_taken_as_resolved": "4%"}, "mean coordination number": {"bar": "missed, with an error in a change of 13% (15% among films), against a bar of 10% and 69% for predicting no change", "least_change_taken_as_resolved": "17%"}}}, "caution": "Some of these results are doubtful; see the notes after them.", "density_g_per_cm3": {"mean": 2.632, "standard_error": 0.028, "cells": 6}, "youngs_modulus_gpa": {"mean": 136.781, "standard_error": 4.381, "cells": 6}, "refractive_index": {"mean": 1.75, "standard_error": 0.011, "cells": 4}, "static_dielectric_constant": {"mean": 6.419, "standard_error": 0.267, "cells": 4}, "tauc_gap_ev": {"mean": 5.036, "standard_error": 0.175, "cells": 4}, "mean_coordination": {"mean": 3.782, "standard_error": 0.023, "cells": 6}, "mean_bond_length_angstrom": {"mean": 1.675, "standard_error": 0.003, "cells": 6}, "formation_energy_ev_per_atom": {"mean": -1.96, "standard_error": 0.015, "cells": 6}, "reuss_lower_bound_on_youngs_modulus_gpa": 126.47, "neighbours": {"Al": {"N": {"number": 2.095, "median_distance_angstrom": 1.888}, "O": {"number": 2.222, "median_distance_angstrom": 1.819}}, "B": {"N": {"number": 1.901, "median_distance_angstrom": 1.451}, "O": {"number": 0.986, "median_distance_angstrom": 1.382}}, "N": {"Al": {"number": 0.795, "median_distance_angstrom": 1.888}, "B": {"number": 0.813, "median_distance_angstrom": 1.451}, "Si": {"number": 1.524, "median_distance_angstrom": 1.721}}, "O": {"Al": {"number": 0.745, "median_distance_angstrom": 1.819}, "B": {"number": 0.372, "median_distance_angstrom": 1.382}, "Si": {"number": 1.186, "median_distance_angstrom": 1.634}}, "Si": {"N": {"number": 2.144, "median_distance_angstrom": 1.721}, "O": {"number": 1.89, "median_distance_angstrom": 1.634}}}, "spectrum": {"note": "Near and below the gap it includes the defect states that so fast a quench leaves.", "photon_energy_ev": [4.0, 4.5, 5.0, 5.5, 6.0, 6.5, 7.0, 7.5, 8.0], "epsilon_2": [0.0, 0.003, 0.028, 0.131, 0.299, 0.526, 0.897, 1.35, 1.781]}, "notes_on_the_results": {"known_limit": "Over the 6 cells of amorphous Si₄₇B₂₈Al₂₅ oxynitride with 47% N, 8 of the 71 B atoms have only two neighbours. The learned potential's fast quench often leaves such atoms, so boron's coordination here, and the properties that depend on it, needn't be a real glass's.", "remarks": ["HSE06's highest filled and lowest empty levels at Γ, which may be a defect's, lie 4.31, 4.89, 4.97, 4.68 eV apart in the cells. It puts the six levels on each side of the gap 0.94 eV further apart, on average, than r²SCAN does.", "Tauc's line is fitted to the cells' mean r²SCAN spectrum of independent electrons, raised by that much, where α is 30,000 to 200,000 cm⁻¹. α first reaches 10,000 cm⁻¹ at 5.25 eV and 100,000 cm⁻¹ at 6.70 eV.", "The cells' own indices are 1.777, 1.737, 1.757, 1.730, and those cells' mean density is 2.617 g/cm³."]}, "run_times": ["melt and quench on the learned potential PET-MAD-S 1.6 (with VASP's single points, to correct its pressure), 6 runs (101 atoms): 3,057 to 6,834 s each on 4 vCPUs (AMD EPYC, Intel Xeon).", "r²SCAN+rVV10 relaxation in VASP, 6 runs (101 atoms): 217 to 461 s each on 16 vCPUs (AMD EPYC, Intel Xeon).", "r²SCAN response to a field in VASP, 4 runs (101 atoms): 472 to 1,272 s each on 16 vCPUs (AMD EPYC, Intel Xeon).", "r²SCAN+rVV10 force constants in VASP, 4 runs (101 atoms): 513 to 750 s each on 16 vCPUs (AMD EPYC, Intel Xeon).", "r²SCAN+rVV10 elastic constants in VASP, 6 runs (101 atoms): 491 to 805 s each on 16 vCPUs (AMD EPYC, Intel Xeon).", "HSE06 levels in VASP, 4 runs (101 atoms): 95 to 109 s each on 16 vCPUs (AMD EPYC).", "r²SCAN optical spectrum in VASP, 4 runs (101 atoms): 329 to 607 s each on 16 vCPUs (AMD EPYC, Intel Xeon)."]}